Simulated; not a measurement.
{"formula": "ZnSnP2", "space_group": "I-42d", "property": "point defect", "of": {"defect": "interstitial P"}, "method": {"name": "r²SCAN supercell at one k-point, searched from several starting structures in PBEsol, corrected for its size, and set against HSE06's band edges", "program": "VASP 6.6.1, with our DFT code for the band edges and the permittivity, and pydefect 0.10.1 for the correction", "known_error": "This sort of defect wasn't checked systematically, but donors' levels deeper than 0.1 eV were 0.4 eV from measured ones on average, and anion vacancies' 0.6 eV; formation energies were 0.5 eV off for Schottky and Frenkel pairs, nearly all in halides, and a like calculation of neutral oxygen vacancies was 0.8 eV off."}, "notes": ["Charges from +3 to −3 were calculated, in a supercell of 48 atoms whose images lie 10.6 Å apart. There, at one mean-value k-point, away from Γ, VASP relaxed 24 defect structures with PBEsol, and then, with r²SCAN, the best at each charge that the defect held. A relaxation stops, often at its first step in the second functional, once it is predicted to gain under 4 meV more in the first or 8 meV in the second, and that gain is counted. One that runs out of steps may have up to 50 meV left. The size correction (after Kumagai and Oba) uses a static permittivity of 12.7 to 13.0 by axis.", "The remaining notes are on the crystal's structure and ground state.", "The gap in r²SCAN is typically 20 to 30% too narrow, by our tests."], "caution": "Some of these results are doubtful; see the notes after them.", "values": {"host_band_gap_eV": 1.67, "stable_charges": [1, 0, -1], "transition_levels": [{"charges": "+1/0", "above_valence_band_eV": 0.66, "below_conduction_band_eV": 1.01}, {"charges": "0/-1", "above_valence_band_eV": 1.19, "below_conduction_band_eV": 0.49}], "formation_energy_with_fermi_level_at_valence_band_top_eV": {"+3": 2.57, "+2": 2.46, "+1": 2.39, "0": 3.05, "-1": 4.24, "-2": 6.36}, "formation_energy_with_fermi_level_in_mid_gap_eV": 3.05, "growth_for_these_energies": {"favours_the_defect": "most", "chemical_potentials_from_elements_at_0_K_eV": {"P": -0.03}, "in_equilibrium_with": ["solid ZnSnP₁₄ from the Materials Project"]}, "opposite_growth": {"chemical_potentials_from_elements_at_0_K_eV": {"P": -0.48}, "in_equilibrium_with": ["elemental Sn", "solid Zn₃P₂ from the Materials Project"], "adds_to_formation_energy_eV": 0.45}, "unpaired_electrons": {"+1": 0, "0": 1, "-1": 0}, "capture_of_a_carrier": {"charge_before": 1, "captures": "electron", "zero_phonon_line_eV": 1.01, "relaxation_energy_eV": 0.97, "mean_phonon_energy_meV": null, "huang_rhys_factor": null, "classical_barrier_to_nonradiative_capture_eV": null, "emission_peak_if_radiative_eV": null, "emission_width_at_300_K_eV": null}}, "structure": {"cell": {"a": 5.65, "c": 11.325}, "sites": [["Zn", "4a", 0, 0, 0], ["Sn", "4b", 0, 0, 0.5], ["P", "8d", 0.2283, 0.25, 0.125]], "relaxed_in": "r²SCAN", "starting_structure": "a calculated one from the Materials Project"}, "ground_state": {"method": "r²SCAN", "program": "our DFT code", "energy_above_hull_meV_per_atom": 0, "magnetic_order": "none"}, "notes_on_the_results": {"notes": ["Aligned by the mean electrostatic potential, HSE06's valence-band top lies 0.28 eV below r²SCAN's, and its conduction-band bottom 0.14 eV above r²SCAN's, whose gap is 1.25 eV with the supercell's settings. These values leave out spin–orbit coupling, which narrows the ground state's gap by 0.02 eV. Unless it is said below, a deep level stays put while those edges move, so its depth changes by that edge's shift.", "At a charge of −1, it has 1 P at 2.17 Å, 1 Sn at 2.39 Å and 1 Zn at 2.62 Å, and one P atom has moved 0.7 Å away from it. At a charge of 0, with one unpaired electron and 44% of the atoms' spin on one P, it has 1 P at 2.12 Å and 1 Sn at 2.41 Å, and one P atom has moved 0.7 Å away from it. At a charge of +1, it has 3 P at 2.13 to 2.48 Å and 1 Zn at 2.48 Å.", "At a charge of +3 it or the atoms near it can rearrange, but the best such structure that was found misses being stable by 0.19 eV where it comes nearest: it has 4 P at 2.31 to 2.34 Å.", "From its element at 0 K, whatever else that would form, it costs 0.03 eV less.", "At a charge of +1 the defect can capture an electron from the conduction-band bottom, which frees 1.01 eV. The atoms then rearrange, by 32.6 amu^½ Å in mass-weighted distance, and give 0.97 eV to phonons, so the emission peaks at 0.04 eV. Of that relaxation, 0.03 eV is the correction for the cell's size, mostly for the ions' polarisation beyond it. The motion and its forces are only those within the cell. An atom moves by 1.5 Å or more, so that distance is too long if a like site lies nearer. By the forces that set off that motion, the phonons' mean energy is 8 meV, and so the Huang–Rhys factor is 126. That makes the band 0.20 eV wide at half its height in the cold, and 0.53 eV at 300 K. The two states' parabolas cross 0.00 eV up, which is the classical barrier to capture without light. Any error in HSE06's gap passes into these energies. One pair of parabolas doesn't describe so long a move, so the phonons' energy, the Huang–Rhys factor and the barrier can't be trusted. By these energies so much of what the capture frees goes to phonons that it would hardly give light, so its peak and width are only for information. In our tests in GaN, this method's emission peaks were 0.15 to 0.9 eV too low.", "With the Fermi level at the valence-band top, the formation energy is 8.70 eV at a charge of −3. By these runs that charge is never stable, and in a larger cell the defect may not keep it.", "At a charge of −2, where it isn't stable, the last carriers may be the band's own, which only so small a cell holds near the defect. The size correction reaches 1.6 eV, so the energy at a charge of +3 is less sure. Each charge's spin was chosen in PBEsol, at a k-point that splits degenerate levels, so a higher one may be the true one. Only its likeliest places were calculated, so a lower one may have been missed. Only the nearest neighbours are listed, so longer bonds may be left out."]}, "run_times": {"this_property": ["Our DFT code, r²SCAN single point (8 atoms, 75 k-points): 4 s on 4 vCPUs (AMD EPYC 9R45).", "Our DFT code, HSE06 single point with band energies (8 atoms, 75 k-points, bands at 2 k-points): 29 s on 16 vCPUs (AMD EPYC).", "Our DFT code, r²SCAN single point with band energies (8 atoms, 5×5×5 k-mesh, bands at 4 k-points): 10 s on 4 vCPUs (AMD EPYC).", "Our DFT code, r²SCAN DFPT Γ-point phonons, permittivity and Born charges with their ground state (8 atoms, 147 k-points, 8×8×8 k-mesh for the density and further k-points of its own for the field's response): 30 s on 16 vCPUs (AMD EPYC).", "pydefect, finite-size charge corrections, 35 runs: 2 to 3 s each on 4 vCPUs, summing to 90 s.", "Its runs, timed or not, include those on the perfect crystal, and any on an element, but not those behind its hull of competing phases."]}}